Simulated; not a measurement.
{"material": "amorphous SiO₂/largely crystalline HfO₂ with an oxide layer of 50% Al and 50% Ho, at 10.9×10¹⁴ cations/cm²", "family": "thinner and thicker dipole layers between amorphous silica and largely crystalline hafnia", "design": {"dopant": "Al", "codopant": "Ho", "share": 50, "cations": 12}, "added_cations_1e14_per_cm2": {"Al": 5.44, "Ho": 5.44}, "method": "Learned potentials made this structure. NEP89 quenched the two films, and PET-MAD relaxed them, and then, with every mass set to 25 u, melted the middle of the stack at 5000 K, held it at 3200 K for 4.5 ps, cooled it to 1400 K in 9 ps and then to 100 K, and relaxed it. r²SCAN in our DFT code at 500 eV (PAW, Γ point, dipole correction) then relaxed it for up to 12 steps, towards 0.12 eV/Å. Atoms tagged 0 stayed where the potentials put them, and those tagged 2 moved as one body. The undoped stacks' and crystalline oxides' values were calculated beforehand in our DFT code, with the same PAW files. A threshold shift is the vacuum step of a blank, which is the same stack with a layer of HfO₂, less this stack's. The learned potential is poor for open 4f shells, so it melted Y in place of Ho, and only the DFT relaxation tells the two apart. There Ho is trivalent, with its 4f electrons held in the core, so their levels are left out of the gap. The blank's layer has as many cations as this one. What HSE06 adds to the blank is taken from a blank with eight. No cell was tested for whether bonds still join the silica to the hafnia.", "check_against_measurements": "At this dose the method failed its check. With La, Al and Y, mean shifts from the blank were 0.37 V off, where predicting no shift gives 0.29, though the three came out in the measured order. From the stack with no layer, which wasn't the check's zero, they were 0.20 V off. The measured values were interpolated or scaled from other doses, and the other elements and quantities are unchecked at this one. Measured with Al alone, in other stacks: +40 mV for each 10¹⁴/cm² (Suarez-Segovia et al., IEEE Electron Device Letters), and +0.12 V for 0.56 nm of its oxide (Zheng et al., IEEE Transactions on Electron Devices, 2022). No measured shift was compared for Ho.", "limits": "There is no silicon channel, gate metal or fixed charge, and the layer was put at the interface by hand. The potentials have no explicit long-range electrostatics. PET-MAD's energies favour large dipoles more than r²SCAN's do, so it probably exaggerates differences between layers. The slab's free faces can set its gap. The melt's height is fixed by an assumed volume for each oxide, which the added thickness mostly repeats.", "note": "This is one small glass. Its step scatters from glass to glass by 0.6 to 1.2 V, depending on the layer, so only the mean of many is a prediction. A state's shares are as our DFT code divides it among the atoms, and another division would give other shares.", "caution": "Some of these results are doubtful; see the notes after them.", "zero_of_the_shifts": "The blank only adds HfO₂ to HfO₂, which should shift nothing, yet its vacuum step lies 0.41 ± 0.05 V from that of the stack with no layer, for an unknown cause. So the zero of these shifts is unsure by about that much, and those from the blank were mostly more negative than the measured ones. This layer's mean shift is negative from the blank and positive from the stack with no layer, so the calculation doesn't show which way it moves a threshold.", "threshold_shift_of_all_cells_V": {"mean": -0.282, "standard_error": 0.087, "cells": 128, "mean_from_the_stack_with_no_layer": 0.128}, "r2SCAN": {"vacuum_step_hafnia_less_silica_eV": 0.032, "slab_gap_eV": 3.09, "highest_filled_state_shares": {"O": 0.94, "Si": 0.0, "Hf": 0.05, "Al": 0.0, "Ho": 0.0}, "lowest_empty_state_shares": {"O": 0.54, "Si": 0.43, "Hf": 0.0, "Al": 0.0, "Ho": 0.02}, "threshold_shift_V": -1.863, "largest_force_left_eV_per_angstrom": 0.112, "dopants": {"Al": {"effective_coordination_number": 3.95, "oxygen_bond_angstrom": 1.783, "share_of_its_oxygens_on_Si": 0.41, "share_of_its_oxygens_on_Hf": 0.55}, "Ho": {"effective_coordination_number": 4.92, "oxygen_bond_angstrom": 2.208, "share_of_its_oxygens_on_Si": 0.48, "share_of_its_oxygens_on_Hf": 0.56}}, "Si_O_Si_bridges": 37, "oxygens_on_one_Si": 21, "O_O_bonds": 0}, "structure_from_the_learned_potentials": {"cell_angstrom": [10.5, 10.5, 30.0], "elements": "O Si O Si O O O Si Si Si Si O O O O O O O Si O O O O O O O O Si Si O O O Si Si Si Si O O O O O Si O Si Si O O Si O O O Si Si Si O O Si O O O O O O O O O O Si Si O O Si O O O Hf Hf O O O O Hf Hf O O Hf O O O Hf Hf O Hf O O O O O O Hf Hf Hf O Hf Hf O O O O O O O O O Hf Hf Hf O O O O Hf Hf O O O Hf O O Hf O Hf Hf O Hf O O O O Hf O O O O O Al Al O O O Al O Ho Ho Ho O Ho Al O O O Al O O O O Al O O Ho O O Ho O", "tags": "000111001000100001110011001000101100001100001110000111111100111110111110122111221122221221111121112222111211111111122221222222111121212122122222111111111111111111111111111111", "positions_angstrom": [[5.39, 8.342, 5.8], [2.246, 3.444, 5.884], [2.34, 6.485, 7.868], [3.515, 8.86, 10.657], [9.806, 5.415, 11.446], [5.453, 2.723, 13.247], [1.194, 2.421, 5.166], [0.856, 8.887, 6.382], [7.421, 3.79, 9.911], [4.861, 2.137, 6.498], [2.404, 6.354, 6.239], [0.125, 1.775, 7.491], [9.739, 1.097, 12.209], [1.341, 10.381, 5.945], [5.27, 7.155, 8.115], [6.27, 3.005, 6.51], [5.158, 4.375, 8.359], [6.18, 2.735, 9.869], [2.663, 1.016, 10.704], [4.339, 8.428, 14.966], [3.773, 2.955, 5.591], [7.704, 4.504, 8.394], [8.492, 4.448, 16.553], [3.564, 3.53, 10.146], [3.962, 6.274, 5.87], [1.108, 8.76, 7.98], [2.387, 7.741, 10.207], [6.443, 4.4, 7.363], [5.823, 9.786, 6.414], [7.312, 9.922, 5.825], [0.789, 0.361, 14.371], [1.628, 7.661, 5.644], [5.661, 8.981, 14.128], [8.375, 1.924, 11.968], [0.986, 2.712, 8.471], [5.941, 8.342, 8.971], [6.418, 5.698, 6.371], [5.719, 9.681, 8.042], [2.872, 10.131, 9.87], [1.81, 0.852, 12.117], [4.353, 1.982, 8.049], [0.433, 1.247, 5.988], [5.031, 0.62, 5.94], [8.786, 10.09, 6.377], [0.562, 1.377, 13.1], [6.031, 2.682, 16.072], [3.435, 8.994, 12.195], [1.553, 7.498, 8.881], [9.752, 8.802, 6.114], [9.444, 0.815, 5.526], [1.853, 4.984, 5.549], [3.2, 4.595, 11.317], [0.311, 5.126, 10.18], [4.202, 3.501, 13.893], [0.712, 2.788, 13.829], [4.175, 1.288, 11.224], [7.491, 4.264, 20.166], [9.874, 9.235, 10.286], [0.121, 3.906, 9.118], [8.699, 10.322, 7.993], [7.546, 8.273, 9.307], [7.209, 4.931, 11.066], [4.954, 4.886, 14.403], [0.256, 6.625, 9.445], [1.672, 1.866, 9.688], [2.088, 3.343, 7.483], [1.708, 5.065, 10.934], [8.764, 9.31, 9.239], [4.742, 3.066, 9.194], [8.59, 2.841, 10.567], [7.12, 0.956, 11.858], [5.295, 6.881, 6.514], [5.364, 10.232, 16.91], [7.81, 0.658, 24.83], [7.482, 9.408, 23.016], [2.012, 4.035, 18.96], [7.233, 0.974, 19.352], [0.886, 7.754, 21.196], [10.251, 0.663, 24.779], [4.953, 9.414, 22.82], [3.303, 3.676, 20.327], [4.174, 5.732, 16.338], [1.119, 4.158, 23.305], [2.559, 4.157, 24.832], [5.0, 7.663, 24.778], [8.956, 5.908, 24.405], [0.84, 4.173, 21.099], [7.81, 4.158, 24.834], [2.232, 2.408, 23.017], [9.923, 2.507, 20.696], [7.247, 9.384, 17.085], [8.045, 2.858, 19.494], [7.113, 4.103, 15.202], [7.046, 8.763, 15.096], [2.56, 0.657, 24.831], [3.358, 9.452, 18.877], [9.248, 9.228, 16.258], [0.751, 0.648, 21.15], [7.482, 2.409, 23.018], [3.704, 5.907, 24.406], [3.705, 9.406, 24.405], [6.369, 4.16, 23.306], [4.535, 7.309, 17.455], [10.417, 6.023, 20.694], [10.053, 9.389, 20.756], [2.232, 9.408, 23.017], [0.534, 2.51, 19.078], [8.984, 7.613, 20.34], [7.895, 0.618, 17.55], [0.696, 5.791, 18.859], [8.873, 0.586, 20.492], [6.228, 3.916, 21.083], [3.508, 0.773, 20.788], [3.431, 4.641, 17.723], [4.567, 1.663, 16.874], [1.119, 0.658, 23.306], [8.956, 2.409, 24.407], [10.251, 4.163, 24.776], [10.205, 2.415, 22.821], [10.045, 6.966, 15.583], [7.81, 7.658, 24.831], [1.12, 7.658, 23.303], [8.955, 9.408, 24.406], [2.56, 7.657, 24.829], [10.204, 9.417, 22.82], [10.203, 5.917, 22.82], [3.648, 8.976, 16.992], [6.211, 7.682, 21.095], [6.149, 0.709, 21.123], [10.336, 8.035, 17.422], [2.232, 5.907, 23.017], [4.653, 2.359, 20.748], [6.369, 7.658, 23.305], [1.654, 8.238, 16.508], [6.369, 0.658, 23.305], [8.299, 3.099, 13.111], [7.482, 5.907, 23.019], [10.251, 7.663, 24.776], [6.789, 9.245, 19.125], [3.705, 2.407, 24.407], [4.954, 2.414, 22.823], [5.0, 4.162, 24.778], [5.001, 0.66, 24.777], [4.953, 5.917, 22.822], [3.5, 2.747, 15.156], [8.471, 4.698, 12.37], [8.853, 8.181, 14.801], [1.378, 7.908, 13.618], [2.451, 5.836, 15.382], [8.145, 7.434, 17.792], [1.284, 7.04, 15.115], [7.239, 5.567, 19.184], [0.086, 7.748, 11.902], [1.968, 0.606, 19.298], [1.523, 2.027, 15.721], [7.688, 5.492, 13.706], [2.673, 9.722, 13.956], [5.477, 1.17, 12.425], [6.031, 8.123, 12.856], [6.298, 5.6, 16.362], [4.206, 5.798, 11.326], [7.675, 5.723, 17.428], [3.109, 3.827, 12.742], [2.675, 2.187, 17.808], [5.051, 8.5, 10.267], [5.382, 1.862, 18.829], [7.317, 7.533, 19.742], [5.194, 0.003, 13.746], [9.06, 8.162, 13.124], [5.836, 6.119, 12.596], [2.992, 0.3, 16.06], [8.89, 4.545, 20.931], [4.85, 9.405, 20.588], [0.28, 9.414, 18.854]]}, "structure_after_r2SCAN": {"cell_angstrom": [10.5, 10.5, 30.0], "elements": "O Si O Si O O O Si Si Si Si O O O O O O O Si O O O O O O O O Si Si O O O Si Si Si Si O O O O O Si O Si Si O O Si O O O Si Si Si O O Si O O O O O O O O O O Si Si O O Si O O O Hf Hf O O O O Hf Hf O O Hf O O O Hf Hf O Hf O O O O O O Hf Hf Hf O Hf Hf O O O O O O O O O Hf Hf Hf O O O O Hf Hf O O O Hf O O Hf O Hf Hf O Hf O O O O Hf O O O O O Al Al O O O Al O Ho Ho Ho O Ho Al O O O Al O O O O Al O O Ho O O Ho O", "tags": "000111001000100001110011001000101100001100001110000111111100111110111110122111221122221221111121112222111211111111122221222222111121212122122222111111111111111111111111111111", "positions_angstrom": [[5.39, 8.342, 5.8], [2.246, 3.444, 5.884], [2.34, 6.485, 7.868], [3.507, 8.868, 10.669], [9.829, 5.448, 11.432], [5.432, 2.835, 13.136], [1.194, 2.421, 5.166], [0.856, 8.887, 6.382], [7.437, 3.79, 9.897], [4.861, 2.137, 6.498], [2.404, 6.354, 6.239], [0.125, 1.775, 7.491], [9.826, 1.148, 12.129], [1.341, 10.381, 5.945], [5.27, 7.155, 8.115], [6.27, 3.005, 6.51], [5.158, 4.375, 8.359], [6.175, 2.763, 9.883], [2.704, 1.046, 10.669], [4.326, 8.584, 14.963], [3.773, 2.955, 5.591], [7.704, 4.504, 8.394], [8.426, 4.854, 16.612], [3.537, 3.573, 10.108], [3.962, 6.274, 5.87], [1.108, 8.76, 7.98], [2.389, 7.755, 10.197], [6.443, 4.4, 7.363], [5.823, 9.786, 6.414], [7.312, 9.922, 5.825], [0.831, 0.561, 14.353], [1.628, 7.661, 5.644], [5.645, 9.1, 14.086], [8.431, 1.94, 11.907], [0.986, 2.712, 8.471], [5.941, 8.342, 8.971], [6.418, 5.698, 6.371], [5.719, 9.681, 8.042], [2.867, 10.137, 9.872], [1.913, 0.969, 12.127], [4.353, 1.982, 8.049], [0.433, 1.247, 5.988], [5.031, 0.62, 5.94], [8.786, 10.09, 6.377], [0.612, 1.513, 13.044], [6.042, 2.907, 15.982], [3.428, 9.022, 12.2], [1.553, 7.498, 8.881], [9.752, 8.802, 6.114], [9.444, 0.815, 5.526], [1.853, 4.984, 5.549], [3.226, 4.694, 11.24], [0.316, 5.161, 10.156], [4.242, 3.664, 13.818], [0.738, 2.952, 13.716], [4.243, 1.342, 11.087], [7.491, 4.689, 20.107], [9.864, 9.256, 10.296], [0.121, 3.906, 9.118], [8.699, 10.322, 7.993], [7.545, 8.282, 9.305], [7.256, 4.944, 11.037], [4.998, 5.06, 14.312], [0.231, 6.642, 9.396], [1.677, 1.865, 9.673], [2.088, 3.343, 7.483], [1.732, 5.156, 10.864], [8.747, 9.339, 9.257], [4.736, 3.066, 9.204], [8.605, 2.807, 10.475], [7.164, 0.98, 11.842], [5.295, 6.881, 6.514], [5.363, 10.538, 16.778], [7.799, 1.144, 24.708], [7.471, 9.894, 22.895], [1.997, 4.34, 18.843], [7.238, 1.403, 19.204], [0.846, 8.205, 21.075], [10.24, 1.149, 24.657], [4.942, 9.9, 22.699], [3.37, 4.09, 20.1], [4.097, 6.155, 16.152], [1.108, 4.644, 23.184], [2.548, 4.642, 24.71], [4.989, 8.148, 24.657], [8.944, 6.394, 24.284], [0.87, 4.734, 20.799], [7.799, 4.644, 24.712], [2.221, 2.894, 22.896], [9.893, 2.907, 20.575], [7.305, 9.784, 16.978], [8.033, 3.299, 19.402], [7.083, 4.42, 15.268], [7.03, 9.006, 15.04], [2.549, 1.143, 24.71], [3.378, 9.875, 18.818], [9.222, 9.506, 16.19], [0.733, 1.128, 21.031], [7.471, 2.895, 22.897], [3.693, 6.393, 24.285], [3.694, 9.892, 24.284], [6.358, 4.645, 23.185], [4.462, 7.599, 17.451], [10.322, 6.52, 20.572], [10.028, 9.84, 20.647], [2.221, 9.894, 22.895], [0.496, 2.873, 18.954], [8.896, 8.135, 20.312], [7.938, 1.044, 17.423], [0.285, 6.607, 18.601], [8.855, 1.041, 20.378], [6.209, 4.345, 20.99], [3.481, 1.224, 20.685], [3.111, 5.146, 17.467], [4.562, 1.937, 16.787], [1.108, 1.144, 23.184], [8.945, 2.894, 24.285], [10.24, 4.649, 24.654], [10.194, 2.901, 22.7], [10.042, 7.25, 15.582], [7.799, 8.144, 24.709], [1.109, 8.144, 23.182], [8.944, 9.894, 24.284], [2.548, 8.142, 24.708], [10.193, 9.903, 22.698], [10.192, 6.403, 22.698], [3.655, 9.291, 16.978], [6.166, 8.163, 20.979], [6.148, 1.178, 21.006], [10.424, 8.292, 17.445], [2.221, 6.392, 22.895], [4.674, 2.766, 20.644], [6.358, 8.144, 23.184], [1.702, 8.491, 16.442], [6.358, 1.143, 23.183], [8.37, 3.117, 13.024], [7.471, 6.393, 22.898], [10.24, 8.149, 24.655], [6.767, 9.75, 19.027], [3.694, 2.893, 24.286], [4.943, 2.9, 22.701], [4.989, 4.648, 24.657], [4.99, 1.145, 24.656], [4.942, 6.402, 22.7], [3.514, 2.964, 15.092], [8.503, 4.718, 12.353], [8.858, 8.445, 14.785], [1.257, 8.242, 13.571], [2.48, 6.184, 15.04], [7.98, 7.857, 17.776], [1.243, 7.336, 15.053], [7.21, 5.99, 19.16], [0.014, 7.809, 11.911], [1.952, 0.986, 19.202], [1.543, 2.251, 15.636], [7.708, 5.544, 13.648], [2.68, 9.893, 13.915], [5.504, 1.268, 12.349], [6.006, 8.167, 12.867], [6.202, 5.913, 16.336], [4.274, 5.861, 11.206], [7.576, 6.146, 17.418], [3.131, 3.991, 12.691], [2.676, 2.551, 17.73], [5.048, 8.517, 10.262], [5.373, 2.237, 18.705], [7.268, 8.016, 19.631], [5.152, 0.102, 13.649], [8.984, 8.229, 13.102], [5.882, 6.187, 12.5], [2.957, 0.572, 16.012], [8.878, 4.957, 20.894], [4.866, 9.884, 20.495], [0.304, 9.831, 18.763]]}, "notes_on_the_results": {"known_limit": "Where our DFT code holds a lanthanide's 4f shell in the core, it uses pslibrary's PAW files with an added f projector. That projector was set by agreement with VASP, so a repeat in VASP isn't wholly independent. "}, "run_times": ["melt and quench of 2 cells with the learned potential PET-MAD, 64 runs (174 atoms): 2,247 to 5,195 s each on 4 vCPUs (AMD EPYC, Intel Xeon).", "r²SCAN relaxation in our DFT code, 128 runs (174 atoms): 154 to 872 s each on 16 vCPUs (AMD EPYC, Intel Xeon).", "HSE06 single point in our DFT code, 4 runs (174 atoms): 819 to 1,365 s each on 16 vCPUs (AMD EPYC, Intel Xeon)."]}